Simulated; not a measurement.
{"formula": "K8Rh3O8", "space_group": "C2/m", "property": "band gap", "method": {"name": "HSE06, without phonons or spin–orbit coupling", "program": "dft", "known_error": "In our tests HSE06 and r²SCAN disagreed on which magnets are half-metals, as on Co₂MnSi and Co₂FeSi, and we have no test of one spin's gap against measurement."}, "notes": ["HSE06 exaggerates a metal's splitting of the spins, and can make a half-metal of one that really has no such gap, or no moments.", "The calculation keeps the crystal's symmetry, so it could miss a gap that needs orbitals or charges to order, or atoms to pair.", "Spin–orbit coupling, which is left out, can open a gap in a partly filled 4d or 5d shell.", "An atomic sphere holds only a third to three quarters of a 4d or 5d ion's spin.", "The remaining notes are on the crystal's structure and ground state.", "Without a U, r²SCAN can turn an insulating oxide or halide with moments into a metal.", "r²SCAN can give a metal moments that are too large, or that the real one lacks, and can choose the wrong order."], "caution": "Some of these results are doubtful; see the notes after them.", "values": {"band_gap_eV": 0.0, "gap_of_one_spin_eV": 1.85, "sizes_of_the_largest_moments_within_atomic_spheres_μB": {"Rh": 0.73, "O": 0.16}}, "structure": {"cell": {"a": 19.46, "b": 5.436, "c": 7.775, "beta": 106.3}, "sites": [["K", "4i", 0.1008, 0, 0.4619], ["K", "4i", 0.1643, 0, 0.9557], ["K", "4i", 0.3053, 0, 0.7183], ["K", "4i", 0.4775, 0, 0.2518], ["Rh", "2a", 0, 0, 0], ["Rh", "4i", 0.311, 0, 0.2972], ["O", "4i", 0.0243, 0, 0.7873], ["O", "4i", 0.2229, 0, 0.3312], ["O", "4i", 0.3233, 0, 0.0746], ["O", "4i", 0.3917, 0, 0.4889]], "relaxed_in": "r²SCAN", "starting_structure": "a calculated one from the Alexandria database"}, "ground_state": {"method": "r²SCAN", "program": "dft", "energy_above_hull_meV_per_atom": 60, "band_gap_eV": 0.0, "magnetic_order": "ferromagnetic", "kind_of_order_is_decided_in_this_method": false}, "notes_on_the_results": {"notes": ["It is a half-metal in HSE06: the minority spin has a gap of 1.85 eV, with the Fermi level about 0.4 eV above the gap's lower edge.", "HSE06's state is the lower of two that were found with the d or f orbitals filled differently, by 1 meV per atom.", "In r²SCAN it is a half-metal too.", "The remaining notes are on the crystal's structure and ground state.", "The magnetic order is undecided, since the lowest states are too close to rank with confidence.", "The ground state leaves out spin–orbit coupling, which is strong on Rh, and can change or remove the moments, and with them the order and any gap."]}, "run_times": {"this_property": ["HSE06 single point with band energies, 2 runs (19 atoms, 48 k-points, bands at 7 k-points, spin-polarised): 99 s to 2.4 min each on 32 vCPUs (Intel Xeon).", "PBEsol+U single point, 2 runs (19 atoms, 9 k-points, spin-polarised): 6 s each on 4 vCPUs (AMD EPYC).", "PBEsol+U search for the lowest filling of the orbitals (19 atoms, 9 k-points, spin-polarised, light settings): 75 s on 4 vCPUs (AMD EPYC).", "Together these used 2.2 vCPU-hours."]}}